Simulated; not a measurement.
{"formula": "Tm6PuO12", "space_group": "R-3", "property": "magnetic ground state among collinear orders", "method": {"name": "r²SCAN", "program": "our DFT code", "known_error": "On compounds of Ce, Yb and the actinides in our tests, it told rightly whether a magnet has a net moment or is an antiferromagnet in 29 of 41, and gave moments to 30 of 43 that have no magnetic order."}, "notes": ["The moments are spins alone, and a site's is that within a sphere whose radius is about 0.4 of its atom's shortest bond.", "A label such as O2 counts that element's sites, in the structure's order.", "The values with spin–orbit coupling rest on a further run, with no atom moved and the spins started along c. All the others leave it out. That run, and the one without it on the same k-points, are VASP's in r²SCAN, since our DFT code can't add it with our PAW files that hold 4f electrons in the core. VASP's hold them there too. A small change in an actinide's spin doesn't show that the coupling matters little.", "Tm is calculated as trivalent, with its 4f electrons held in the core, so their moment and levels are left out. Its PAW file is pslibrary's, regenerated with an added f projector that was set by agreement with VASP.", "Tm's empty 4f level may really lie below the conduction band, and narrow the gap.", "A partly filled 5f shell has several states in r²SCAN, and a calculation can end in one that is up to 0.1 eV per atom above the lowest, with another gap and another ranking of the magnetic orders.", "The moments on plutonium are the spins alone, without the orbital moment, which opposes the spin and is usually as large or larger. The real moments on plutonium, and their order, may be quite different, or they may vanish.", "r²SCAN puts the filled 5f levels of plutonium too high and the empty ones too low, so the real gap may be much wider than r²SCAN's, as it was by 1.5 to 2 eV in our tests of three dioxides.", "The ground state's values with spin–orbit coupling are our DFT code's without it, plus the changes that VASP finds in r²SCAN, since our DFT code can't add it with our PAW files that hold 4f electrons in the core."], "caution": "Some of these results are doubtful; see the notes after them.", "structure": {"cell": {"a": 9.743, "c": 9.193}, "sites": [["Tm", "18f", 0.0371, 0.251, 0.6406], ["Pu", "3a", 0, 0, 0], ["O", "18f", 0.0299, 0.2199, 0.3975], ["O", "18f", 0.036, 0.1976, 0.8857]], "relaxed_in": "r²SCAN", "starting_structure": "a calculated one from the Alexandria database"}, "values": {"magnetic_order_without_4f_moments": "ferromagnetic", "kind_of_order_is_decided_in_this_method": false, "net_moment_without_4f_moments_μB_per_formula_unit": 2.0, "magnetisation_without_4f_moments_T": 0.093, "site_moments_without_4f_moments_μB": {"Pu": 2.05, "O2": [-0.04, -0.08]}, "with_spin_orbit": {"sizes_of_spin_moments_without_4f_moments_μB": {"Pu": 1.88}, "net_spin_moment_without_4f_moments_μB_per_formula_unit": 1.87}, "without_it_on_the_same_k_points": {"sizes_of_spin_moments_without_4f_moments_μB": {"Pu": 2.04}, "net_spin_moment_without_4f_moments_μB_per_formula_unit": 2.0}, "list_of_orders_from_another_structure_or_filling": [{"order": "spins opposed in none of the Pu–Pu pairs at 6.37 Å, all at 6.40 Å and none at 6.44 Å", "energy_meV_per_magnetic_atom": -0.1}, {"order": "parallel spins", "energy_meV_per_magnetic_atom": 0}, {"order": "spins opposed in all of the Pu–Pu pairs at 6.37 Å, all at 6.40 Å and all at 6.44 Å", "energy_meV_per_magnetic_atom": 0.1}, {"order": "spins opposed in none of the Pu–Pu pairs at 6.37 Å, none at 6.40 Å and all at 6.44 Å", "energy_meV_per_magnetic_atom": 0.1}]}, "ground_state": {"method": "r²SCAN", "program": "our DFT code", "energy_above_hull_meV_per_atom": 0}, "notes_on_the_results": {"notes": ["By their coarse meshes of k-points, the list's energies can be several meV off.", "The runs in the list of orders had another structure, spin state or filling of the orbitals than the ground state, so their energies don't measure the coupling of its spins.", "The magnetic order is undecided, since the lowest states are too close to rank with confidence. One of them has opposed spins and no net moment, and the values are for another.", "No state is clearly lower than this one, of those found from 12 collinear starts. The list's distances and energies, per Pu, are from rougher runs with fewer k-points, on one structure close to the final one. With the two compared states relaxed and with the full k-points, the best other state lies 0.1 meV per Pu lower. That is so slight that parallel spins are shown by convention. In the rougher runs, an opposed order at +0.1 meV per Pu has a gap in r²SCAN that is 0.08 eV wider than parallel spins'. The list leaves out further states, from +0.3 up.", "Parallel spins gain 254 meV per Pu on leaving the crystal's symmetry, under which the electrons share a degenerate level's orbitals equally. That comes from filling some of those orbitals rather than others, together with the distortion, and mostly from the filling if the atoms hardly move.", "Spin–orbit coupling, which the search of orders leaves out, splits an f shell's levels by itself, so the real crystal may gain nothing by distorting.", "A distortion to a lower symmetry strains the crystal by up to 0.6% and shifts atoms by up to 0.04 Å, which is averaged out in the structure that is given. Before that averaging, Pu has 6 O (2 at 2.04, 2 at 2.06 and 2 at 2.09 Å)."]}}